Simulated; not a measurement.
{"series": "RhCl2* → RhCl* + Cl* on Rh(211)", "what_changes": "the layer that covers the face", "about": "These values are gathered from the members' own records, and the series may have further members that aren't given here. A pair of members is compared in the methods that have both. The methods disagree on it if two put it in opposite orders, each by more than any stated margin, and it's otherwise too close to tell if one is within that margin. Signs are counted likewise. A percentage is null where the mean size is within the margin. Agreement between methods doesn't show that they're right.", "quantities": [{"quantity": "the top above the reactants, in eV", "methods_and_checks": ["Plane-wave PAW DFT. rev-vdW-DF2 made the structures and vibrations, from starts that learned potentials proposed, and r²SCAN+rVV10, optB88-vdW and RPBE are single points on those structures. optB88-vdW is close kin to rev-vdW-DF2, so their agreement shows little. RPBE has no dispersion, so it binds large fragments too weakly, to the slab and to each other. A star marks what is adsorbed. Energies are electronic, with no zero-point energy unless they say so. PET-MAD ran with D3 dispersion. A covered cell keeps its whole layer, and no barrier to getting through that is counted. Against 15 barriers of small molecules on Ru, Rh, Ir and NiAl, derived from measurements (three are those of functionals that match molecular beams, one of them RPBE), the mean absolute error was 0.41 eV (46% of the mean size) in rev-vdW-DF2, 0.50 (55%) in r²SCAN+rVV10, 0.35 (39%) in optB88-vdW and 0.16 (18%) in RPBE. On average rev-vdW-DF2 put the 7 from the gas 0.56 eV (77%) too low, the 5 splittings on the surface 0.29 eV (31%) too low and the 3 recombinations 0.28 eV (22%) too high. In rev-vdW-DF2, 29 differences between them of over 0.2 eV (0.87 on average) were 58% off, and 86% had the right sign. So rev-vdW-DF2 missed our pass mark (0.2 eV and 25%, with differences under 50% off and 85% right in sign). RPBE met it. Trends between faces are barely tested. No measured case had a halogen, a precursor or a large ligand, or was on Mo or a silicide. That check is of clean faces. Among spectators only two values were checked, water's binding among O on Ru and CO's barrier to burning among O on Rh (with 0.44 of a layer, against the measured 0.5), and the mean absolute error was 0.18 eV (20% of the mean size) in rev-vdW-DF2, 0.33 (37%) in r²SCAN+rVV10, 0.18 (21%) in optB88-vdW and 0.27 (30%) in RPBE. These are too few for a pass."], "members": [{"member": "none", "rev-vdW-DF2": 0.14, "r²SCAN+rVV10": 0.13, "optB88-vdW": 0.15, "RPBE": 0.11}, {"member": "Cl*, 4 in the cell, or 3.7 a nm²", "rev-vdW-DF2": 0.32, "r²SCAN+rVV10": 0.27, "optB88-vdW": 0.34, "RPBE": 0.44}, {"member": "P*, 4 in the cell, or 3.7 a nm²", "rev-vdW-DF2": 0.05, "r²SCAN+rVV10": 0.01, "optB88-vdW": 0.06, "RPBE": 0.04}, {"member": "CO*, 6 in the cell, or 5.6 a nm²", "rev-vdW-DF2": 0.38, "r²SCAN+rVV10": 0.35, "optB88-vdW": 0.43, "RPBE": 0.52}], "agreement": {"margin": 0.05, "all methods but RPBE": {"on_each_member's_sign": {"agree": 3, "disagree": 0, "too_close_to_tell": 1}, "on_each_pair's_order": {"agree": 6, "disagree": 0}}, "all methods": {"on_each_member's_sign": {"agree": 3, "disagree": 0, "too_close_to_tell": 1}, "on_each_pair's_order": {"agree": 6, "disagree": 0}}, "r²SCAN+rVV10 against rev-vdW-DF2": {"on_each_member's_sign": {"agree": 3, "disagree": 0, "too_close_to_tell": 1}, "on_each_pair's_order": {"agree": 6, "disagree": 0}, "mean_difference": -0.0325, "mean_absolute_difference_as_percent_of_the_mean_size": 14.6, "mean_absolute_difference_in_changes_between_members_as_percent_of_their_mean_size": 11.1}, "optB88-vdW against rev-vdW-DF2": {"on_each_member's_sign": {"agree": 3, "disagree": 0, "too_close_to_tell": 1}, "on_each_pair's_order": {"agree": 6, "disagree": 0}, "mean_difference": 0.0225, "mean_absolute_difference_as_percent_of_the_mean_size": 10.1, "mean_absolute_difference_in_changes_between_members_as_percent_of_their_mean_size": 11.1}, "RPBE against rev-vdW-DF2": {"on_each_member's_sign": {"agree": 3, "disagree": 0, "too_close_to_tell": 1}, "on_each_pair's_order": {"agree": 6, "disagree": 0}, "mean_difference": 0.055, "mean_absolute_difference_as_percent_of_the_mean_size": 33.7, "mean_absolute_difference_in_changes_between_members_as_percent_of_their_mean_size": 54.7}}}]}